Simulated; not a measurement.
{"formula": "CoPd4Ag", "space_group": "P4/mmm", "property": "magnetic moments under pressure", "method": {"name": "r²SCAN, from cells of slightly less and more volume with the shape and atoms relaxed, at 0 K", "program": "dft", "known_error": "In our tests of r²SCAN on three strongly magnetic metals, the net moment's fall with pressure was within 12% of the measured one in two of them, but three times too small in YFe₂, and in 29 crystals whose d ln m/d ln V was 1 or more, another meta-GGA found no magnetic order in half, and typically differed by a factor of two in the rest."}, "notes": ["The remaining notes are on the crystal's structure and ground state.", "r²SCAN puts the magnetic metals Cr, Fe and Co too low in energy beside many of their compounds, so one that has been made can seem unstable, most of all where that element is among its competing phases.", "r²SCAN can give a metal moments that are too large, or that the real one lacks, and can choose the wrong order."], "caution": "Some of these results are doubtful; see the notes after them.", "structure": {"cell": {"a": 2.741, "c": 11.76}, "sites": [["Co", "1a", 0, 0, 0], ["Pd", "2g", 0, 0, 0.3221], ["Pd", "2h", 0.5, 0.5, 0.1495], ["Ag", "1d", 0.5, 0.5, 0.5]], "relaxed_in": "r²SCAN", "starting_structure": "a calculated one from the Alexandria database"}, "values": {"log_moment_slope_with_log_volume": -0.47, "hydrostatic_bulk_modulus_GPa": 155}, "ground_state": {"method": "r²SCAN", "program": "dft", "energy_above_hull_meV_per_atom": 13, "magnetic_order": "antiferromagnetic", "kind_of_order_is_decided_in_this_method": false}, "notes_on_the_results": {"notes": ["With 2% less and more volume (steps of 0.02 in ln V), and the shape and atoms relaxed, in the same magnetic order, the pressure changes by +3.27 and −2.94 GPa, which is a bulk modulus of 155 GPa. Each 1% of volume changes a by 0.32% and c by 0.37%.", "The integral of the spin density's size, which is 0.53 μB per atom, changes by +1.01% when squeezed and by −0.85% when stretched, so d ln m/d ln V is −0.47.", "Its elastic constants didn't settle whether the structure is mechanically stable, and these results are for it with its symmetry kept.", "The remaining notes are on the crystal's structure and ground state.", "The magnetic order is undecided, since the lowest states are too close to rank with confidence."]}, "run_times": {"this_property": ["r²SCAN relaxation in a fixed cell, 7 runs (12 atoms, 676 k-points, spin-polarised): from 24 s (1 step) to 91 s (3 steps) on 16 vCPUs, summing to 5.4 min."]}}